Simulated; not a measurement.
{"formula": "Y3Co2Au", "space_group": "P4/mmm", "property": "Bader charges", "method": {"name": "r²SCAN, with Bader's analysis of the density", "program": "our DFT code", "known_error": "In our tests on over 100 crystals, our DFT code's and VASP's mean charges of an element differed by 0.01 e in the median, and by about 0.3 e at most, in perchlorates, where our DFT code's match a calculation with all the electrons."}, "notes": ["Sites are numbered by element in the order of the structure's list, and are given only where an element's atoms differ by 0.05 e or more.", "A Bader charge is not an oxidation state: in a salt it's usually smaller, and in an alloy it also counts how the atoms share the space.", "Our own script averages the atoms' charges, and gives any maximum of the density on a bond between two like atoms of a non-metal or metalloid to those atoms.", "Electrons between the atoms, as in an electride, count as an atom's unless the density has a maximum there.", "The values leave out spin–orbit coupling.", "The remaining notes are on the crystal's structure and ground state.", "r²SCAN puts the magnetic metals Cr, Fe and Co too low in energy beside many of their compounds, so one that has been made can seem unstable, most of all where that element is among its competing phases.", "r²SCAN can give a metal moments that are too large, or that the real one lacks, and can choose the wrong order."], "values": {"mean_charges_e": {"Y": 1.51, "Co": -1.47, "Au": -1.59}, "charges_of_unlike_sites_e": {"Y1": 1.45, "Y2": 1.54}, "mean_basin_volumes_Å3": {"Y": 15.8, "Co": 23.9, "Au": 29.1}}, "structure": {"cell": {"a": 3.443, "c": 10.491}, "sites": [["Y", "1a", 0, 0, 0], ["Y", "2g", 0, 0, 0.3191], ["Co", "2h", 0.5, 0.5, 0.1649], ["Au", "1d", 0.5, 0.5, 0.5]], "relaxed_in": "r²SCAN", "starting_structure": "a calculated one from the Alexandria database"}, "ground_state": {"method": "r²SCAN", "program": "our DFT code", "energy_above_hull_meV_per_atom": 41, "magnetic_order": "antiferromagnetic"}, "run_times": {"this_property": ["Our DFT code, r²SCAN single point with Bader charges (12 atoms, 392 k-points, spin-polarised): 33 s on 16 vCPUs (AMD EPYC)."]}}